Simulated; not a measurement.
{"formula": "C8H8Cl2CoN2S2", "space_group": "C2/c", "property": "infrared spectrum", "method": {"name": "r²SCAN+rVV10, from the harmonic vibrations at Γ and the Born charges, with those charges from Berry phases, and with the electronic permittivity in HSE06", "program": "dft", "known_error": "In our tests of r²SCAN on 200 measured infrared and Raman lines of 41 crystals, half of the frequencies were within 1.6% and nine in ten within 7%, soft ones worst, but no intensity was compared with a measurement; none of those tests was on a magnet."}, "notes": ["In our tests HSE06's electronic permittivity was 5% below the measured one in MnO, and 7 to 25% below PBEsol+U's in four oxides.", "By symmetry, the optical modes are 32Ag + 37Bg, seen in Raman spectra alone; and 31Au + 35Bu, seen in infrared spectra alone.", "Only a few kinds of bond are examined in naming a mode's motion, so it may also stretch others.", "The lines are at their harmonic, transverse frequencies. Stability away from Γ wasn't calculated. Intensities are areas, averaged over directions and for a mole of the formula as it's written. A relative one has the largest as 100, and is null where symmetry forbids the line. Brackets give the direction of the field that is absorbed. Only the main shares of the kinetic energy are given.", "Harmonic stretches of bonds to H lie several per cent above the real ones.", "The remaining notes are on the crystal's structure and ground state.", "Without a U, the gap in r²SCAN+rVV10 of a compound with moments on an open d shell can be several times too narrow.", "r²SCAN+rVV10 can choose the wrong magnetic order, or give one to a crystal that really has none."], "caution": "Some of these results are doubtful; see the notes after them.", "structure": {"cell": {"a": 10.34, "b": 15.389, "c": 7.285, "beta": 102.85}, "sites": [["N", "8f", 0.2458, 0.1592, 0.1316], ["H", "4e", 0, 0.3266, 0.25], ["H", "4e", 0, 0.6482, 0.25], ["H", "8f", 0.1572, 0.1892, 0.0828], ["H", "8f", 0.2004, 0.4063, 0.41], ["H", "8f", 0.1906, 0.3122, 0.7577], ["Co", "4e", 0, 0.8744, 0.25], ["C", "4e", 0, 0.3969, 0.25], ["C", "4e", 0, 0.5778, 0.25], ["C", "8f", 0.1123, 0.4417, 0.3409], ["C", "8f", 0.1142, 0.4674, 0.838], ["C", "8f", 0.2369, 0.4206, 0.9246], ["S", "8f", 0.1487, 0.0284, 0.907], ["Cl", "8f", 0.0762, 0.2123, 0.5499]], "relaxed_in": "r²SCAN+rVV10", "starting_structure": "a measured one from the Crystallography Open Database"}, "values": {"infrared_active_lines": 66, "strongest_line_cm-1": 3345, "its_intensity_km_per_mol": 1921, "total_intensity_km_per_mol": 9306, "highest_polar_longitudinal_frequency_cm-1": 3489, "lines": [{"frequency_cm-1": 54, "symmetry": "Bg", "relative_intensity": null, "raman_active": true, "kinetic_energy": "Cl 54%, Co 34%"}, {"frequency_cm-1": 58, "symmetry": "Ag", "relative_intensity": null, "raman_active": true, "kinetic_energy": "S 26%, C 22%, Co 22%"}, {"frequency_cm-1": 60, "symmetry": "Bg", "relative_intensity": null, "raman_active": true, "kinetic_energy": "Co 27%, C 23%, Cl 23%"}, {"frequency_cm-1": 66, "symmetry": "Bu (⊥ b)", "relative_intensity": 0, "raman_active": false, "kinetic_energy": "Cl 52%, C 21%, S 17%"}, {"frequency_cm-1": 81, "symmetry": "Ag", "relative_intensity": null, "raman_active": true, "kinetic_energy": "Cl 38%, S 25%, C 20%"}, {"frequency_cm-1": 82, "symmetry": "Bg", "relative_intensity": null, "raman_active": true, "kinetic_energy": "N 33%, C 27%, Cl 21%"}, {"frequency_cm-1": 82, "symmetry": "Bu (⊥ b)", "relative_intensity": 0, "raman_active": false, "kinetic_energy": "N 43%, Co 17%, C 16%"}, {"frequency_cm-1": 87, "symmetry": "Bg", "relative_intensity": null, "raman_active": true, "kinetic_energy": "N 29%, Cl 22%, S 21%", "motion": "turns C₈H₈N₂S₂ groups"}, {"frequency_cm-1": 88, "symmetry": "Au (∥ b)", "relative_intensity": 0, "raman_active": false, "kinetic_energy": "N 46%, Cl 34%"}, {"frequency_cm-1": 90, "symmetry": "Au (∥ b)", "relative_intensity": 0, "raman_active": false, "kinetic_energy": "Cl 52%, S 24%, N 17%"}, {"frequency_cm-1": 91, "symmetry": "Ag", "relative_intensity": null, "raman_active": true, "kinetic_energy": "Cl 39%, C 24%, N 21%"}, {"frequency_cm-1": 96, "symmetry": "Bg", "relative_intensity": null, "raman_active": true, "kinetic_energy": "Cl 53%, S 21%"}, {"frequency_cm-1": 100, "symmetry": "Bu (⊥ b)", "relative_intensity": 0, "raman_active": false, "kinetic_energy": "C 32%, Cl 23%, N 20%"}, {"frequency_cm-1": 109, "symmetry": "Bg", "relative_intensity": null, "raman_active": true, "kinetic_energy": "C 66%", "motion": "bends C₈H₈N₂S₂ groups"}, {"frequency_cm-1": 110, "symmetry": "Ag", "relative_intensity": null, "raman_active": true, "kinetic_energy": "Cl 36%, S 36%, N 19%"}, {"frequency_cm-1": 114, "symmetry": "Ag", "relative_intensity": null, "raman_active": true, "kinetic_energy": "Cl 46%, Co 18%, C 16%"}, {"frequency_cm-1": 118, "symmetry": "Bu (⊥ b)", "relative_intensity": 4, "raman_active": false, "kinetic_energy": "S 38%, Cl 31%"}, {"frequency_cm-1": 124, "symmetry": "Au (∥ b)", "relative_intensity": 0, "raman_active": false, "kinetic_energy": "S 64%, Cl 25%", "motion": "turns C₈H₈N₂S₂ groups"}, {"frequency_cm-1": 126, "symmetry": "Au (∥ b)", "relative_intensity": 0, "raman_active": false, "kinetic_energy": "C 35%, Co 32%"}, {"frequency_cm-1": 130, "symmetry": "Bu (⊥ b)", "relative_intensity": 1, "raman_active": false, "kinetic_energy": "Cl 69%"}, {"frequency_cm-1": 138, "symmetry": "Bu (⊥ b)", "relative_intensity": 0, "raman_active": false, "kinetic_energy": "C 45%, S 31%"}, {"frequency_cm-1": 139, "symmetry": "Au (∥ b)", "relative_intensity": 2, "raman_active": false, "kinetic_energy": "Cl 76%"}, {"frequency_cm-1": 144, "symmetry": "Ag", "relative_intensity": null, "raman_active": true, "kinetic_energy": "Cl 39%, N 19%"}, {"frequency_cm-1": 146, "symmetry": "Bg", "relative_intensity": null, "raman_active": true, "kinetic_energy": "S 37%, Cl 31%, C 21%"}, {"frequency_cm-1": 152, "symmetry": "Bg", "relative_intensity": null, "raman_active": true, "kinetic_energy": "C 32%, S 28%, Cl 24%"}, {"frequency_cm-1": 185, "symmetry": "Bg", "relative_intensity": null, "raman_active": true, "kinetic_energy": "C 34%, N 26%, S 18%", "motion": "bends C₈H₈N₂S₂ groups"}, {"frequency_cm-1": 190, "symmetry": "Au (∥ b)", "relative_intensity": 0, "raman_active": false, "kinetic_energy": "C 63%", "motion": "bends C₈H₈N₂S₂ groups"}, {"frequency_cm-1": 191, "symmetry": "Bu (⊥ b)", "relative_intensity": 0, "raman_active": false, "kinetic_energy": "C 47%, N 15%", "motion": "bends C₈H₈N₂S₂ groups"}, {"frequency_cm-1": 197, "symmetry": "Ag", "relative_intensity": null, "raman_active": true, "kinetic_energy": "C 46%, S 25%", "motion": "bends C₈H₈N₂S₂ groups"}, {"frequency_cm-1": 211, "symmetry": "Bu (⊥ b)", "relative_intensity": 2, "raman_active": false, "kinetic_energy": "Co 47%, C 41%"}, {"frequency_cm-1": 212, "symmetry": "Bg", "relative_intensity": null, "raman_active": true, "kinetic_energy": "Co 49%, C 39%"}, {"frequency_cm-1": 228, "symmetry": "Au (∥ b)", "relative_intensity": 0, "raman_active": false, "kinetic_energy": "S 26%, N 24%, C 24%", "motion": "bends C₈H₈N₂S₂ groups"}, {"frequency_cm-1": 230, "symmetry": "Ag", "relative_intensity": null, "raman_active": true, "kinetic_energy": "C 30%, N 23%, S 22%", "motion": "bends C₈H₈N₂S₂ groups"}, {"frequency_cm-1": 297, "symmetry": "Au (∥ b)", "relative_intensity": 3, "raman_active": false, "kinetic_energy": "Cl 59%, S 18%, Co 15%", "motion": "stretches Co–Cl"}, {"frequency_cm-1": 297, "symmetry": "Ag", "relative_intensity": null, "raman_active": true, "kinetic_energy": "Cl 61%, S 20%", "motion": "stretches Co–Cl"}, {"frequency_cm-1": 308, "symmetry": "Bu (⊥ b)", "relative_intensity": 5, "raman_active": false, "kinetic_energy": "Cl 56%, Co 42%", "motion": "stretches Co–Cl"}, {"frequency_cm-1": 312, "symmetry": "Bg", "relative_intensity": null, "raman_active": true, "kinetic_energy": "Cl 55%, Co 41%", "motion": "stretches Co–Cl"}, {"frequency_cm-1": 317, "symmetry": "Bu (⊥ b)", "relative_intensity": 3, "raman_active": false, "kinetic_energy": "S 38%, C 28%", "motion": "bends C₈H₈N₂S₂ groups"}, {"frequency_cm-1": 319, "symmetry": "Bg", "relative_intensity": null, "raman_active": true, "kinetic_energy": "S 36%, C 30%", "motion": "bends C₈H₈N₂S₂ groups"}, {"frequency_cm-1": 362, "symmetry": "Ag", "relative_intensity": null, "raman_active": true, "kinetic_energy": "S 57%, Co 27%", "motion": "bends C₈H₈N₂S₂ groups"}, {"frequency_cm-1": 362, "symmetry": "Au (∥ b)", "relative_intensity": 1, "raman_active": false, "kinetic_energy": "S 59%, Co 25%", "motion": "bends C₈H₈N₂S₂ groups"}, {"frequency_cm-1": 386, "symmetry": "Bu (⊥ b)", "relative_intensity": 2, "raman_active": false, "kinetic_energy": "C 53%, S 24%, H 16%", "motion": "bends C₈H₈N₂S₂ groups"}, {"frequency_cm-1": 387, "symmetry": "Bg", "relative_intensity": null, "raman_active": true, "kinetic_energy": "C 46%, S 28%", "motion": "bends C₈H₈N₂S₂ groups"}, {"frequency_cm-1": 399, "symmetry": "Bu (⊥ b)", "relative_intensity": 1, "raman_active": false, "kinetic_energy": "C 42%, N 30%, H 18%", "motion": "bends C₈H₈N₂S₂ groups"}, {"frequency_cm-1": 401, "symmetry": "Bg", "relative_intensity": null, "raman_active": true, "kinetic_energy": "C 47%, N 26%, H 20%", "motion": "bends C₈H₈N₂S₂ groups"}, {"frequency_cm-1": 410, "symmetry": "Ag", "relative_intensity": null, "raman_active": true, "kinetic_energy": "C 48%, N 27%, H 18%", "motion": "bends C₈H₈N₂S₂ groups"}, {"frequency_cm-1": 411, "symmetry": "Au (∥ b)", "relative_intensity": 0, "raman_active": false, "kinetic_energy": "C 50%, N 26%, H 17%", "motion": "bends C₈H₈N₂S₂ groups"}, {"frequency_cm-1": 477, "symmetry": "Bu (⊥ b)", "relative_intensity": 2, "raman_active": false, "kinetic_energy": "C 52%, S 25%, H 16%", "motion": "bends C₈H₈N₂S₂ groups"}, {"frequency_cm-1": 482, "symmetry": "Au (∥ b)", "relative_intensity": 0, "raman_active": false, "kinetic_energy": "C 51%, S 19%, H 16%", "motion": "bends C₈H₈N₂S₂ groups"}, {"frequency_cm-1": 482, "symmetry": "Bg", "relative_intensity": null, "raman_active": true, "kinetic_energy": "C 53%, S 26%, H 16%", "motion": "bends C₈H₈N₂S₂ groups"}, {"frequency_cm-1": 488, "symmetry": "Ag", "relative_intensity": null, "raman_active": true, "kinetic_energy": "C 53%, S 19%", "motion": "bends C₈H₈N₂S₂ groups"}, {"frequency_cm-1": 534, "symmetry": "Bu (⊥ b)", "relative_intensity": 0, "raman_active": false, "kinetic_energy": "C 49%, N 25%", "motion": "bends C₈H₈N₂S₂ groups"}, {"frequency_cm-1": 536, "symmetry": "Bg", "relative_intensity": null, "raman_active": true, "kinetic_energy": "C 49%, N 25%", "motion": "bends C₈H₈N₂S₂ groups"}, {"frequency_cm-1": 558, "symmetry": "Au (∥ b)", "relative_intensity": 0, "raman_active": false, "kinetic_energy": "C 54%, N 22%", "motion": "bends C₈H₈N₂S₂ groups"}, {"frequency_cm-1": 558, "symmetry": "Ag", "relative_intensity": null, "raman_active": true, "kinetic_energy": "C 55%, N 22%", "motion": "bends C₈H₈N₂S₂ groups"}, {"frequency_cm-1": 612, "symmetry": "Bu (⊥ b)", "relative_intensity": 4, "raman_active": false, "kinetic_energy": "C 71%, H 26%", "motion": "bends C₈H₈N₂S₂ groups"}, {"frequency_cm-1": 617, "symmetry": "Bg", "relative_intensity": null, "raman_active": true, "kinetic_energy": "C 85%", "motion": "bends C₈H₈N₂S₂ groups"}, {"frequency_cm-1": 645, "symmetry": "Bu (⊥ b)", "relative_intensity": 15, "raman_active": false, "kinetic_energy": "H 62%, N 19%, C 18%", "motion": "bends C₈H₈N₂S₂ groups"}, {"frequency_cm-1": 652, "symmetry": "Au (∥ b)", "relative_intensity": 21, "raman_active": false, "kinetic_energy": "H 83%, N 15%", "motion": "bends C₈H₈N₂S₂ groups"}, {"frequency_cm-1": 674, "symmetry": "Ag", "relative_intensity": null, "raman_active": true, "kinetic_energy": "H 53%, C 45%", "motion": "bends C₈H₈N₂S₂ groups"}, {"frequency_cm-1": 674, "symmetry": "Bg", "relative_intensity": null, "raman_active": true, "kinetic_energy": "H 78%, C 21%", "motion": "bends C₈H₈N₂S₂ groups"}, {"frequency_cm-1": 677, "symmetry": "Au (∥ b)", "relative_intensity": 0, "raman_active": false, "kinetic_energy": "C 69%, H 28%", "motion": "bends C₈H₈N₂S₂ groups"}, {"frequency_cm-1": 694, "symmetry": "Au (∥ b)", "relative_intensity": 0, "raman_active": false, "kinetic_energy": "C 73%", "motion": "bends C₈H₈N₂S₂ groups"}, {"frequency_cm-1": 694, "symmetry": "Bu (⊥ b)", "relative_intensity": 0, "raman_active": false, "kinetic_energy": "H 58%, C 42%", "motion": "bends C₈H₈N₂S₂ groups"}, {"frequency_cm-1": 695, "symmetry": "Ag", "relative_intensity": null, "raman_active": true, "kinetic_energy": "C 69%", "motion": "bends C₈H₈N₂S₂ groups"}, {"frequency_cm-1": 705, "symmetry": "Ag", "relative_intensity": null, "raman_active": true, "kinetic_energy": "H 48%, C 41%", "motion": "bends C₈H₈N₂S₂ groups"}, {"frequency_cm-1": 711, "symmetry": "Bu (⊥ b)", "relative_intensity": 3, "raman_active": false, "kinetic_energy": "H 87%", "motion": "bends C₈H₈N₂S₂ groups"}, {"frequency_cm-1": 712, "symmetry": "Bg", "relative_intensity": null, "raman_active": true, "kinetic_energy": "H 60%, C 33%", "motion": "bends C₈H₈N₂S₂ groups"}, {"frequency_cm-1": 719, "symmetry": "Bg", "relative_intensity": null, "raman_active": true, "kinetic_energy": "H 85%", "motion": "bends C₈H₈N₂S₂ groups"}, {"frequency_cm-1": 722, "symmetry": "Ag", "relative_intensity": null, "raman_active": true, "kinetic_energy": "H 82%", "motion": "bends C₈H₈N₂S₂ groups"}, {"frequency_cm-1": 725, "symmetry": "Au (∥ b)", "relative_intensity": 1, "raman_active": false, "kinetic_energy": "H 74%, C 25%", "motion": "bends C₈H₈N₂S₂ groups"}, {"frequency_cm-1": 747, "symmetry": "Bu (⊥ b)", "relative_intensity": 16, "raman_active": false, "kinetic_energy": "C 58%, S 18%", "motion": "stretches C–S"}, {"frequency_cm-1": 748, "symmetry": "Bg", "relative_intensity": null, "raman_active": true, "kinetic_energy": "C 56%, S 19%", "motion": "stretches C–S"}, {"frequency_cm-1": 829, "symmetry": "Bg", "relative_intensity": null, "raman_active": true, "kinetic_energy": "H 69%, C 30%", "motion": "bends C₈H₈N₂S₂ groups"}, {"frequency_cm-1": 837, "symmetry": "Bu (⊥ b)", "relative_intensity": 3, "raman_active": false, "kinetic_energy": "H 66%, C 34%", "motion": "bends C₈H₈N₂S₂ groups"}, {"frequency_cm-1": 873, "symmetry": "Au (∥ b)", "relative_intensity": 2, "raman_active": false, "kinetic_energy": "C 55%, H 28%"}, {"frequency_cm-1": 876, "symmetry": "Ag", "relative_intensity": null, "raman_active": true, "kinetic_energy": "C 54%, H 29%"}, {"frequency_cm-1": 906, "symmetry": "Bu (⊥ b)", "relative_intensity": 3, "raman_active": false, "kinetic_energy": "H 61%, C 39%", "motion": "bends C₈H₈N₂S₂ groups"}, {"frequency_cm-1": 906, "symmetry": "Bg", "relative_intensity": null, "raman_active": true, "kinetic_energy": "H 59%, C 40%", "motion": "bends C₈H₈N₂S₂ groups"}, {"frequency_cm-1": 964, "symmetry": "Bg", "relative_intensity": null, "raman_active": true, "kinetic_energy": "C 51%, H 42%"}, {"frequency_cm-1": 966, "symmetry": "Bu (⊥ b)", "relative_intensity": 12, "raman_active": false, "kinetic_energy": "C 51%, H 41%"}, {"frequency_cm-1": 975, "symmetry": "Au (∥ b)", "relative_intensity": 0, "raman_active": false, "kinetic_energy": "H 71%, C 29%", "motion": "bends C₈H₈N₂S₂ groups"}, {"frequency_cm-1": 976, "symmetry": "Ag", "relative_intensity": null, "raman_active": true, "kinetic_energy": "H 71%, C 29%", "motion": "bends C₈H₈N₂S₂ groups"}, {"frequency_cm-1": 1013, "symmetry": "Ag", "relative_intensity": null, "raman_active": true, "kinetic_energy": "C 90%"}, {"frequency_cm-1": 1014, "symmetry": "Au (∥ b)", "relative_intensity": 0, "raman_active": false, "kinetic_energy": "C 90%"}, {"frequency_cm-1": 1022, "symmetry": "Bu (⊥ b)", "relative_intensity": 0, "raman_active": false, "kinetic_energy": "H 74%, C 26%", "motion": "bends C₈H₈N₂S₂ groups"}, {"frequency_cm-1": 1023, "symmetry": "Bg", "relative_intensity": null, "raman_active": true, "kinetic_energy": "H 74%, C 26%", "motion": "bends C₈H₈N₂S₂ groups"}, {"frequency_cm-1": 1125, "symmetry": "Ag", "relative_intensity": null, "raman_active": true, "kinetic_energy": "H 55%, C 44%"}, {"frequency_cm-1": 1125, "symmetry": "Au (∥ b)", "relative_intensity": 0, "raman_active": false, "kinetic_energy": "H 56%, C 43%", "motion": "bends C₈H₈N₂S₂ groups"}, {"frequency_cm-1": 1161, "symmetry": "Bu (⊥ b)", "relative_intensity": 5, "raman_active": false, "kinetic_energy": "H 54%, C 42%", "motion": "bends C₈H₈N₂S₂ groups"}, {"frequency_cm-1": 1161, "symmetry": "Bg", "relative_intensity": null, "raman_active": true, "kinetic_energy": "H 53%, C 42%", "motion": "bends C₈H₈N₂S₂ groups"}, {"frequency_cm-1": 1174, "symmetry": "Au (∥ b)", "relative_intensity": 0, "raman_active": false, "kinetic_energy": "C 50%, H 39%", "motion": "bends C₈H₈N₂S₂ groups"}, {"frequency_cm-1": 1176, "symmetry": "Ag", "relative_intensity": null, "raman_active": true, "kinetic_energy": "C 52%, H 38%", "motion": "bends C₈H₈N₂S₂ groups"}, {"frequency_cm-1": 1201, "symmetry": "Bu (⊥ b)", "relative_intensity": 4, "raman_active": false, "kinetic_energy": "H 91%", "motion": "bends C₈H₈N₂S₂ groups"}, {"frequency_cm-1": 1202, "symmetry": "Bg", "relative_intensity": null, "raman_active": true, "kinetic_energy": "H 90%", "motion": "bends C₈H₈N₂S₂ groups"}, {"frequency_cm-1": 1280, "symmetry": "Bu (⊥ b)", "relative_intensity": 59, "raman_active": false, "kinetic_energy": "C 56%, H 34%"}, {"frequency_cm-1": 1287, "symmetry": "Bg", "relative_intensity": null, "raman_active": true, "kinetic_energy": "C 56%, H 35%"}, {"frequency_cm-1": 1302, "symmetry": "Au (∥ b)", "relative_intensity": 2, "raman_active": false, "kinetic_energy": "C 61%, H 31%"}, {"frequency_cm-1": 1309, "symmetry": "Ag", "relative_intensity": null, "raman_active": true, "kinetic_energy": "C 60%, H 33%"}, {"frequency_cm-1": 1341, "symmetry": "Bu (⊥ b)", "relative_intensity": 7, "raman_active": false, "kinetic_energy": "H 58%, C 40%", "motion": "bends C₈H₈N₂S₂ groups"}, {"frequency_cm-1": 1342, "symmetry": "Bg", "relative_intensity": null, "raman_active": true, "kinetic_energy": "H 59%, C 39%", "motion": "bends C₈H₈N₂S₂ groups"}, {"frequency_cm-1": 1381, "symmetry": "Bu (⊥ b)", "relative_intensity": 4, "raman_active": false, "kinetic_energy": "C 74%, H 25%", "motion": "stretches C–C antisymmetrically"}, {"frequency_cm-1": 1382, "symmetry": "Bg", "relative_intensity": null, "raman_active": true, "kinetic_energy": "C 75%, H 24%", "motion": "stretches C–C antisymmetrically"}, {"frequency_cm-1": 1449, "symmetry": "Au (∥ b)", "relative_intensity": 2, "raman_active": false, "kinetic_energy": "C 78%, H 17%", "motion": "stretches C–C"}, {"frequency_cm-1": 1451, "symmetry": "Ag", "relative_intensity": null, "raman_active": true, "kinetic_energy": "C 78%, H 19%", "motion": "stretches C–C"}, {"frequency_cm-1": 1452, "symmetry": "Bu (⊥ b)", "relative_intensity": 6, "raman_active": false, "kinetic_energy": "C 62%, H 20%, N 18%", "motion": "stretches C–N"}, {"frequency_cm-1": 1456, "symmetry": "Bg", "relative_intensity": null, "raman_active": true, "kinetic_energy": "C 61%, H 22%, N 17%", "motion": "stretches C–N"}, {"frequency_cm-1": 1470, "symmetry": "Au (∥ b)", "relative_intensity": 15, "raman_active": false, "kinetic_energy": "C 67%, H 20%", "motion": "stretches C–N"}, {"frequency_cm-1": 1476, "symmetry": "Ag", "relative_intensity": null, "raman_active": true, "kinetic_energy": "C 64%, H 23%", "motion": "stretches C–N"}, {"frequency_cm-1": 1518, "symmetry": "Bg", "relative_intensity": null, "raman_active": true, "kinetic_energy": "C 61%, H 39%", "motion": "stretches C–C"}, {"frequency_cm-1": 1518, "symmetry": "Bu (⊥ b)", "relative_intensity": 0, "raman_active": false, "kinetic_energy": "C 61%, H 39%", "motion": "stretches C–C"}, {"frequency_cm-1": 1603, "symmetry": "Au (∥ b)", "relative_intensity": 0, "raman_active": false, "kinetic_energy": "C 88%", "motion": "stretches C–C"}, {"frequency_cm-1": 1605, "symmetry": "Ag", "relative_intensity": null, "raman_active": true, "kinetic_energy": "C 87%", "motion": "stretches C–C"}, {"frequency_cm-1": 1621, "symmetry": "Bg", "relative_intensity": null, "raman_active": true, "kinetic_energy": "C 85%", "motion": "stretches C–C antisymmetrically"}, {"frequency_cm-1": 1622, "symmetry": "Bu (⊥ b)", "relative_intensity": 8, "raman_active": false, "kinetic_energy": "C 86%", "motion": "stretches C–C antisymmetrically"}, {"frequency_cm-1": 1652, "symmetry": "Bu (⊥ b)", "relative_intensity": 15, "raman_active": false, "kinetic_energy": "H 78%, N 17%", "motion": "bends C₈H₈N₂S₂ groups"}, {"frequency_cm-1": 1655, "symmetry": "Au (∥ b)", "relative_intensity": 27, "raman_active": false, "kinetic_energy": "H 78%, N 17%", "motion": "bends C₈H₈N₂S₂ groups"}, {"frequency_cm-1": 1659, "symmetry": "Ag", "relative_intensity": null, "raman_active": true, "kinetic_energy": "H 72%, N 20%", "motion": "bends C₈H₈N₂S₂ groups"}, {"frequency_cm-1": 1662, "symmetry": "Bg", "relative_intensity": null, "raman_active": true, "kinetic_energy": "H 74%, N 19%", "motion": "bends C₈H₈N₂S₂ groups"}, {"frequency_cm-1": 3167, "symmetry": "Ag", "relative_intensity": null, "raman_active": true, "kinetic_energy": "H 92%", "motion": "stretches C–H"}, {"frequency_cm-1": 3167, "symmetry": "Au (∥ b)", "relative_intensity": 0, "raman_active": false, "kinetic_energy": "H 92%", "motion": "stretches C–H"}, {"frequency_cm-1": 3169, "symmetry": "Bu (⊥ b)", "relative_intensity": 0, "raman_active": false, "kinetic_energy": "H 92%", "motion": "stretches C–H"}, {"frequency_cm-1": 3169, "symmetry": "Bg", "relative_intensity": null, "raman_active": true, "kinetic_energy": "H 92%", "motion": "stretches C–H"}, {"frequency_cm-1": 3174, "symmetry": "Ag", "relative_intensity": null, "raman_active": true, "kinetic_energy": "H 92%", "motion": "stretches C–H"}, {"frequency_cm-1": 3174, "symmetry": "Au (∥ b)", "relative_intensity": 1, "raman_active": false, "kinetic_energy": "H 92%", "motion": "stretches C–H"}, {"frequency_cm-1": 3198, "symmetry": "Au (∥ b)", "relative_intensity": 0, "raman_active": false, "kinetic_energy": "H 91%", "motion": "stretches C–H"}, {"frequency_cm-1": 3198, "symmetry": "Ag", "relative_intensity": null, "raman_active": true, "kinetic_energy": "H 91%", "motion": "stretches C–H"}, {"frequency_cm-1": 3343, "symmetry": "Bg", "relative_intensity": null, "raman_active": true, "kinetic_energy": "H 96%", "motion": "stretches N–H symmetrically"}, {"frequency_cm-1": 3345, "symmetry": "Au (∥ b)", "relative_intensity": 100, "raman_active": false, "kinetic_energy": "H 96%", "motion": "stretches N–H symmetrically"}, {"frequency_cm-1": 3353, "symmetry": "Bu (⊥ b)", "relative_intensity": 29, "raman_active": false, "kinetic_energy": "H 96%", "motion": "stretches N–H symmetrically"}, {"frequency_cm-1": 3354, "symmetry": "Ag", "relative_intensity": null, "raman_active": true, "kinetic_energy": "H 95%", "motion": "stretches N–H symmetrically"}, {"frequency_cm-1": 3473, "symmetry": "Bu (⊥ b)", "relative_intensity": 83, "raman_active": false, "kinetic_energy": "H 91%", "motion": "stretches N–H antisymmetrically"}, {"frequency_cm-1": 3474, "symmetry": "Ag", "relative_intensity": null, "raman_active": true, "kinetic_energy": "H 91%", "motion": "stretches N–H antisymmetrically"}, {"frequency_cm-1": 3485, "symmetry": "Bg", "relative_intensity": null, "raman_active": true, "kinetic_energy": "H 91%", "motion": "stretches N–H antisymmetrically"}, {"frequency_cm-1": 3488, "symmetry": "Au (∥ b)", "relative_intensity": 1, "raman_active": false, "kinetic_energy": "H 90%", "motion": "stretches N–H antisymmetrically"}]}, "ground_state": {"method": "r²SCAN+rVV10", "program": "dft", "energy_above_hull_meV_per_atom": 228, "magnetic_order": "ferromagnetic", "kind_of_order_is_decided_in_this_method": false}, "notes_on_the_results": {"notes": ["The second strongest line, at 3473 cm⁻¹, is 83% as strong as the strongest, so a small error could make them change places.", "The Born charges, as means over directions and each element's atoms, are −1.21 for N, 0.34 for H, 1.56 for Co, 0.29 for C, −0.97 for S and −1.14 for Cl. A line's dipole needn't follow from the mean Born charges, since their principal values run from −2.28 to −0.41 for N, from 0.07 to 1.21 for H, from −1.05 to 3.38 for C, from −2.28 to −0.26 for S and from −1.59 to −0.80 for Cl.", "The remaining notes are on the crystal's structure and ground state.", "Its volume ends 5% smaller than in the measured structure from which it began. The calculation leaves out thermal and zero-point expansion.", "The magnetic order is undecided, since the lowest states are too close to rank with confidence.", "The gap depends on the order: in r²SCAN+rVV10 and on the same k-points, another state, with opposed spins and no net moment, has a gap that is 0.05 eV wider."]}, "run_times": {"this_property": ["r²SCAN+rVV10 finite-difference Γ-point phonons with their ground state (46 atoms, 40 k-points, spin-polarised): 38 min on 16 vCPUs (Intel Xeon).", "r²SCAN+rVV10 single point with Berry-phase polarisation, 70 runs (46 atoms, 80 k-points, spin-polarised): 18 s to 3.5 min each on 16 vCPUs (Intel Xeon), summing to 95 min.", "HSE06 single point (46 atoms, 16 k-points, spin-polarised): 2.0 min on 16 vCPUs (Intel Xeon).", "HSE06 DFPT permittivity and Born charges with their ground state (46 atoms, 16 k-points, further k-points of its own for the field's response, spin-polarised): 45 min on 32 vCPUs (Intel Xeon).", "Together these used 60 vCPU-hours."]}}